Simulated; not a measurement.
{"formula": "ScOI", "space_group": "C2/m", "property": "electric field gradients and quadrupole couplings", "method": {"name": "r²SCAN+rVV10", "program": "dft", "known_error": "In our tests on 74 crystals, 83 quadrupole couplings of various elements lay typically 10% from the measured ones, and within 25% four times in five, though small ones can be far off."}, "notes": ["The gradients are for atoms at rest. Vzz is the tensor's principal value of largest size. A coupling is the size of eQVzz/h, for the isotope's tabulated quadrupole moment Q (Stone, IAEA, INDC(NDS)-0833, 2021). A site's number counts its element's sites in the structure's order.", "Spin–orbit coupling is left out, which can move the gradients at and beside I. In our tests it moved some heavy elements' by next to nothing, and Bi's in Bi₂Se₃ by over half.", "The remaining notes are on the crystal's structure and ground state.", "The gap in r²SCAN+rVV10 is typically 20 to 30% too narrow, by our tests.", "With spin–orbit coupling a gap in r²SCAN+rVV10 is usually too narrow, so it needn't be nearer the real one than the gap without."], "caution": "Some of these results are doubtful; see the notes after them.", "structure": {"cell": {"a": 19.325, "b": 3.853, "c": 7.195, "beta": 93.51}, "sites": [["Sc", "4i", 0.1998, 0, 0.1174], ["Sc", "4i", 0.2012, 0, 0.616], ["O", "4i", 0.2553, 0, 0.372], ["O", "4i", 0.2555, 0, 0.8799], ["I", "4i", 0.0834, 0, 0.8436], ["I", "4i", 0.3978, 0, 0.6489]], "relaxed_in": "r²SCAN+rVV10", "starting_structure": "a calculated one from the Materials Project"}, "values": {"sites": {"Sc1": {"Vzz_1e21_V_per_m2": 3.29, "asymmetry": 0.53, "isotope": "45Sc", "quadrupole_coupling_size_MHz": 17.5, "highest_NQR_line_MHz": 3.64}, "Sc2": {"Vzz_1e21_V_per_m2": 3.68, "asymmetry": 0.12, "isotope": "45Sc", "quadrupole_coupling_size_MHz": 19.6, "highest_NQR_line_MHz": 4.19}, "O1": {"Vzz_1e21_V_per_m2": -1.03, "asymmetry": 0.41, "isotope": "17O", "quadrupole_coupling_size_MHz": 0.64, "highest_NQR_line_MHz": 0.186}, "O2": {"Vzz_1e21_V_per_m2": 0.89, "asymmetry": 0.8, "isotope": "17O", "quadrupole_coupling_size_MHz": 0.553, "highest_NQR_line_MHz": 0.151}, "I1": {"Vzz_1e21_V_per_m2": -19.5, "asymmetry": 0.07, "Vzz_axis": "along b", "isotope": "127I", "quadrupole_coupling_size_MHz": 324, "highest_NQR_line_MHz": 97.1}, "I2": {"Vzz_1e21_V_per_m2": 6.11, "asymmetry": 0.93, "Vzz_axis": "along b", "isotope": "127I", "quadrupole_coupling_size_MHz": 102, "highest_NQR_line_MHz": 27.2}}}, "ground_state": {"method": "r²SCAN+rVV10", "program": "dft", "energy_above_hull_meV_per_atom": 0, "magnetic_order": "none"}, "notes_on_the_results": {"notes": ["By Löwdin's projections, I1's p orbital along the axis of Vzz holds 1.87 electrons, and the two across it 1.75 each on average; I2's p orbital along the axis of Vzz holds 1.77 electrons, and the two across it 1.81 each on average. These counts move charge from anions to cations, so they compare only between sites with like neighbours, and to about 0.03 electron. In our tests an imbalance of under 0.2 electron followed the gradient poorly.", "Where the asymmetry is near 1, Vzz's sign and axis say little.", "The remaining notes are on the crystal's structure and ground state.", "Learned potentials relaxed some other structures of this formula and put them higher, and DFT didn't calculate them, so one may still be lower."]}, "run_times": {"this_property": ["r²SCAN+rVV10 single point with electric field gradients (12 atoms, 144 k-points): 8 s on 16 vCPUs (AMD EPYC).", "r²SCAN+rVV10 single point (12 atoms, 144 k-points): 10 s on 16 vCPUs (AMD EPYC).", "Together these used 4.8 vCPU-minutes."]}}